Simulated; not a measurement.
{"formula": "MgCu5Al2", "space_group": "P4/mmm", "property": "Bader charges", "method": {"name": "r²SCAN, with Bader's analysis of the density", "program": "our DFT code", "known_error": "In our tests on over 100 crystals, our DFT code's and VASP's mean charges of an element differed by 0.01 e in the median, and by about 0.3 e at most, in perchlorates, where our DFT code's match a calculation with all the electrons."}, "notes": ["Sites are numbered by element in the order of the structure's list, and are given only where an element's atoms differ by 0.05 e or more.", "A Bader charge is not an oxidation state: in a salt it's usually smaller, and in an alloy it also counts how the atoms share the space.", "Our own script averages the atoms' charges, and gives any maximum of the density on a bond between two like atoms of a non-metal or metalloid to those atoms.", "Electrons between the atoms, as in an electride, count as an atom's unless the density has a maximum there."], "values": {"mean_charges_e": {"Mg": 1.59, "Cu": -0.82, "Al": 1.26}, "charges_of_unlike_sites_e": {"Cu1": -0.08, "Cu2": -1.01, "Al1": 1.43, "Al2": 1.09}, "mean_basin_volumes_Å3": {"Mg": 5.1, "Cu": 15.9, "Al": 9.4}}, "structure": {"cell": {"a": 4.175, "c": 5.937}, "sites": [["Mg", "1a", 0, 0, 0], ["Cu", "1d", 0.5, 0.5, 0.5], ["Cu", "4i", 0, 0.5, 0.2631], ["Al", "1b", 0, 0, 0.5], ["Al", "1c", 0.5, 0.5, 0]], "relaxed_in": "r²SCAN", "starting_structure": "a calculated one from the Open Quantum Materials Database"}, "ground_state": {"method": "r²SCAN", "program": "our DFT code", "energy_above_hull_meV_per_atom": 60, "magnetic_order": "none"}, "run_times": {"this_property": ["Our DFT code, r²SCAN single point with Bader charges (8 atoms, 864 k-points): 38 s on 4 vCPUs (AMD EPYC)."]}}